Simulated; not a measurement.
{"step": "CH3CHCHC* → CH3CCHC* + H*", "face": "RuAl(110)", "about": "Part of a network of reactions for the thermal atomic layer deposition of RuAl on itself. The slab was cut from the crystal at rev-vdW-DF2's lattice (a = 2.993 Å), and is 6.3 Å thick, with its lowest 50% of atoms held and Al and Ru outermost. In rev-vdW-DF2 its surface energy is 42% above that of the lowest face that was tried, (100), at chemical potentials midway between those of the film's equilibria with its two neighbouring solids. In rev-vdW-DF2's tests of this slab with Cl, CO and an adatom, a finer k-mesh than the energies' moved an energy of adsorption by up to 0.007 eV (0.4%), a wider cell (where the site was the same) by 0.01 eV (0.6%), and more held layers by 0.05 eV (2.7%), where the percentages are of those energies' mean size. The clean slab has no moment in rev-vdW-DF2, but r²SCAN+rVV10 has a magnetic state that is 1 meV an atom lower, which isn't used.", "method": "Plane-wave PAW DFT in our DFT code. rev-vdW-DF2 made the structures and vibrations, from starts that learned potentials proposed, and r²SCAN+rVV10, optB88-vdW and RPBE are single points on those structures. optB88-vdW is close kin to rev-vdW-DF2, so their agreement shows little, and RPBE has no dispersion, so it binds large fragments too weakly. A star marks what is adsorbed. Each fragment is alone in its cell on a clean face, where a film that grows is crowded and rough. Energies are electronic, with no zero-point energy unless they say so. The slab is Al32Ru32, with its lowest 32 atoms held, in a cell of 1.01 nm² by 22.5 Å, with a dipole correction. Its k-mesh is 2×2 shifted for structures and 3×3 for energies, which are extrapolated from a Gaussian smearing of 0.2 eV. Each energy had a search for lower electronic states. rev-vdW-DF2's also tested for a magnet, and the other methods have spin only where it found one. Wavenumbers are with the slab held still, so by the reduced mass the stretch of a bond to one of its atoms is too low, by up to about half where that atom is much the lighter. Reactants and products are each at their lowest found, and apart, from runs that aren't among those timed here. Atoms count as bonded within 1.22 times the sum of their covalent radii plus 0.1 Å, and hollows of different stacking aren't told apart.", "search": "The learned potential PET-MAD began 18 scans and 40 guesses with the bonds half made, and refined the lowest, which it also tried at 24 other places. Another learned potential climbed from 32 copies of the lowest tops. DFT tried 4 of the lowest paths, and a lower one may exist. Moves between sites and conformers are taken to be faster than the step. One calculator jumped between all these structures, which is the likely cause of any warning on its trajectory's energy.", "known_errors": ["Against 15 barriers of small molecules on Ru, Rh, Ir and NiAl, derived from measurements (three are those of functionals that match molecular beams, one of them RPBE), the mean absolute error was 0.41 eV (46% of the mean size) in rev-vdW-DF2, 0.50 (55%) in r²SCAN+rVV10, 0.35 (39%) in optB88-vdW and 0.16 (18%) in RPBE. On average rev-vdW-DF2 put the 7 from the gas 0.56 eV (77%) too low, the 5 splittings on the surface 0.29 eV (31%) too low and the 3 recombinations 0.28 eV (22%) too high. In rev-vdW-DF2, 29 differences between them of over 0.2 eV (0.87 on average) were 58% off, and 86% had the right sign. So rev-vdW-DF2 missed our pass mark (0.2 eV and 25%, with differences under 50% off and 85% right in sign). RPBE met it. Trends between faces are barely tested. No measured case had a halogen, a precursor or a large ligand, or was on Mo or a silicide.", "A random 162 steps were searched again on PET-MAD alone, about three times as hard and from another seed. In rev-vdW-DF2 its top was over 0.1 eV lower (about 14% of a typical barrier) in 24, and that much higher in 11. Only 10 of the lower ones were converged saddles that lead to the products, and those were at most 0.5 eV lower.", "As a test of the program alone, VASP made r²SCAN+rVV10 single points on the same structures for 1099 steps of smaller fragments without spin. Its barriers differed from our DFT code's by a mean 0.004 eV (0.6% of their mean size), and by at most 0.03."], "outcome": "The top is a saddle that was converged on DFT's forces, with a negative curvature along its mode. DFT relaxations from its two sides gave the structures before and after it. Those could stop at 0.05 eV/Å, so either may be a shelf and no true minimum.", "top_above_the_reactants_eV": {"rev-vdW-DF2": 0.66, "r²SCAN+rVV10": 0.62, "optB88-vdW": 0.73, "RPBE": 0.78, "range": "0.16 eV, 23% of their mean size (0.11 eV without RPBE)"}, "reaction_energy_eV": {"rev-vdW-DF2": 0.05, "r²SCAN+rVV10": -0.11, "optB88-vdW": 0.12, "RPBE": 0.2, "range": "0.31 eV, 258% of their mean size (0.23 eV without RPBE)", "signs": "differ"}, "rates": {"about": "By transition-state theory, at kT/h over the highest in free energy of the top and the two sides, with no tunnelling, diffusion or count of equivalent paths. Where two fragments meet, a constant is per site, and is to be multiplied by both coverages. The adsorbate's atoms vibrate harmonically on a rigid slab, with imaginary modes and those under 50 cm⁻¹ raised to that, which understates the entropy of what is loosely bound.", "°C": [200, 300, 400], "forward": {"rev-vdW-DF2_zero_point_change_to_the_top_eV": -0.15, "rev-vdW-DF2_prefactor_over_the_top_at_300_°C_per_s": "1.3e+12", "log10_rate_constant_per_s": {"rev-vdW-DF2": [6.7, 7.7, 8.4], "r²SCAN+rVV10": [7.1, 8.0, 8.7], "optB88-vdW": [5.9, 7.0, 7.8], "RPBE": [5.4, 6.6, 7.4], "range": [1.7, 1.4, 1.3], "range_without_RPBE": [1.2, 1.0, 0.9]}}, "backward": {"rev-vdW-DF2_zero_point_change_to_the_top_eV": 0.0, "rev-vdW-DF2_prefactor_over_the_top_at_300_°C_per_s": "5.0e+12", "log10_rate_constant_per_s": {"rev-vdW-DF2": [6.2, 7.3, 8.2], "r²SCAN+rVV10": [5.0, 6.3, 7.3], "optB88-vdW": [6.2, 7.3, 8.2], "RPBE": [6.5, 7.6, 8.4], "range": [1.5, 1.3, 1.1], "range_without_RPBE": [1.2, 1.0, 0.9]}}}, "in_rev-vdW-DF2": {"apart": {"CH3CHCHC*": "C to 1 Al and 2 Ru; C to 1 Ru (×2)", "CH3CCHC*": "C to 2 Al and 2 Ru; C to 1 Ru; C to 2 Ru", "H*": "H to 2 Ru"}, "along_the_path": {"before": {"eV_against_the_top_on_the_structures_mesh": -0.31, "parting_C4–H5_Å": 1.1, "bonded": "C to 2 Al and 2 Ru; C to 1 Ru (×2)"}, "top": {"eV_against_the_top_on_the_structures_mesh": 0.0, "parting_C4–H5_Å": 1.54, "bonded": "C to 2 Al and 2 Ru; C to 1 Ru; C to 2 Ru; H to 1 Ru"}, "after": {"eV_against_the_top_on_the_structures_mesh": -0.66, "parting_C4–H5_Å": 3.02, "bonded": "C to 2 Al and 2 Ru; C to 1 Ru; C to 2 Ru; H to 2 Ru"}}, "at_the_top": {"bonds_to_the_slab_Å": {"C1–Ru(s)": [2.04, 2.23], "C1–Al(s)": [2.05, 2.12], "C2–Ru(s)": [2.21], "C4–Ru(s)": [2.15, 2.24], "H5–Ru(s)": [1.69]}, "own_bonds_Å": {"C1–C2": 1.43, "C2–H3": 1.1, "C2–C4": 1.45, "C4–C6": 1.52, "C6–H7": 1.1, "C6–H8": 1.1, "C6–H9": 1.1}, "bader_charge_e": -1.41, "bader_charges_e": {"C1": -1.12, "C2": -0.08, "H3": 0.05, "C4": -0.25, "H5": -0.07, "C6": 0.02, "H7": 0.0, "H8": 0.01, "H9": 0.02}, "work_function_eV": {"clean": 4.91, "with_it": 4.46}, "d_band_centre_of_the_bonded_atoms_when_clean_eV": -0.83, "largest_move_of_a_slab_atom_Å": 0.32, "wavenumbers_cm-1": "796i 118 132 186 259 289 338 426 460 515 548 619 842 924 990 1022 1164 1166 1293 1347 1412 1434 1756 2922 2981 2986 3018", "structure_Å": "C1 0.00 0.00 1.05; C2 -1.01 0.31 2.02; H3 -0.75 0.90 2.92; C4 -2.41 0.02 1.81; H5 -2.68 -1.50 1.66; C6 -3.31 0.46 2.96; H7 -4.37 0.56 2.66; H8 -2.97 1.43 3.36; H9 -3.27 -0.29 3.77; Al(s) 0.98 1.55 0.00; Al(s) -0.90 -1.35 -0.19; Ru(s) -1.60 1.24 0.11; Ru(s) 1.57 -0.93 0.13; Ru(s) -3.36 -1.04 0.19"}}, "run_times": ["a search for a fragment's poses with the learned potential PET-MAD (73 atoms): 348 s on 16 vCPUs (AMD EPYC).", "a search for a step's saddles with the learned potential PET-MAD (73 atoms): 849 s on 16 vCPUs (Intel Xeon).", "rev-vdW-DF2 search for a saddle and its ends in our DFT code, with the learned potential PET-MAD choosing the steps, 2 runs (73 atoms): 293 to 997 s each on 16 vCPUs (AMD EPYC, Intel Xeon).", "rev-vdW-DF2 relaxation of a slab in our DFT code (64 atoms): 22 s on 16 vCPUs (AMD EPYC).", "rev-vdW-DF2 single point on a slab in our DFT code, with a search for lower electronic states, 3 runs (64 to 73 atoms): 40 to 566 s each on 16 vCPUs (AMD EPYC, Intel Xeon).", "r²SCAN+rVV10 single point on a slab in our DFT code, with a search for lower electronic states, 2 runs (64 to 73 atoms): 60 to 229 s each on 16 vCPUs (AMD EPYC, Intel Xeon).", "optB88-vdW single point on a slab in our DFT code, with a search for lower electronic states, 2 runs (64 to 73 atoms): 61 to 103 s each on 16 vCPUs (Intel Xeon).", "RPBE single point on a slab in our DFT code, with a search for lower electronic states, 2 runs (64 to 73 atoms): 22 to 23 s each on 16 vCPUs (AMD EPYC, Intel Xeon).", "searches for saddles and their ends with a learned potential, and not DFT (73 atoms): 22 s on one shared H100.", "rev-vdW-DF2 force constants of an adsorbate by finite differences in our DFT code, 2 runs (73 atoms): 236 to 281 s each on 16 vCPUs (AMD EPYC)."]}